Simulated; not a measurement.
{"formula": "GaCrSe3", "space_group": "P2_1/m", "property": "one free layer's structure and bands, and the energy to peel it off the crystal", "method": {"name": "r²SCAN+rVV10, with HSE06 for the gap that is marked so", "program": "dft", "known_error": "Layers with moments or a Hubbard U are all but untested against measurement, and in our tests of r²SCAN+rVV10 on others its exfoliation energies lay within the wide scatter of measurements for three crystals and 35% under the one measurement for a fourth, the gaps of 11 monolayers were on average a fifth narrower than tunnelling spectra give on a substrate (which itself narrows them), and the ionisation energies of three dichalcogenides were within 0.15 eV of the usual values on a substrate, so that with the narrow gaps their affinities came out 0.4 to 0.6 eV too large, while wide-gap BN's ionisation energy was 1.5 eV too small. Those tests were all without HSE06."}, "notes": ["The gap is called direct or indirect in the zone of the layer's magnetic cell.", "The layer's values leave out spin–orbit coupling.", "The free layer keeps the order of spins that it has within the crystal, and no other was tried.", "The shortest contact between the crystal's layers is Se–Se.", "The layer was relaxed with about 14 Å of vacuum between its images, keeping its symmetry, and wasn't tested for distortions or unstable vibrations. Its cell is converged to about 0.3% by its stress, with any steps made between relaxations in fixed cells.", "The space group and the ground state are the bulk crystal's, as are the sizes of the errors in the later notes, though their warnings about the method hold for the layer too.", "The remaining notes are on the crystal's structure and ground state.", "Without a U, the gap in r²SCAN+rVV10 of a compound with moments on an open d shell can be several times too narrow.", "r²SCAN+rVV10 can choose the wrong magnetic order, or give one to a crystal that really has none."], "caution": "Some of these results are doubtful; see the notes after them.", "values": {"exfoliation_energy_meV_per_Å2": 15.9, "exfoliation_energy_meV_per_atom": 37, "exfoliation_energy_from_a_better_stacking_meV_per_Å2": 17.4, "layer_band_gap_eV": 1.04, "layer_gap_is_direct": true, "layer_valence_top_at": "Γ", "layer_conduction_bottom_at": "Γ", "layer_band_gap_hse06_eV": 1.54, "layer_ionisation_energy_eV": 5.8, "layer_electron_affinity_eV": 4.76, "layer_magnetic_order": "antiferromagnetic", "layer_thickness_between_outermost_nuclei_Å": 7.19, "layer_strain_when_freed_percent": 0.0, "layer_spacing_in_the_crystal_Å": 10.0, "shortest_contact_between_layers_Å": 3.8}, "structure": {"free_layer": {"layer_group_in_its_standard_setting": "p2_1/m11", "cell": {"a": 3.725, "b": 12.586, "gamma": 90.0}, "columns": ["element", "x", "y", "height_Å", "moment_within_its_sphere_μB"], "atoms": [["Ga", 0.25, 0.0281, -2.565, 0.0], ["Ga", 0.25, 0.5281, -2.565, 0.0], ["Ga", 0.75, 0.4719, 2.565, 0.0], ["Ga", 0.75, 0.9719, 2.565, 0.0], ["Cr", 0.75, 0.2485, -1.639, 2.92], ["Cr", 0.75, 0.7485, -1.639, -2.92], ["Cr", 0.25, 0.2515, 1.639, 2.92], ["Cr", 0.25, 0.7515, 1.639, -2.92], ["Se", 0.75, 0.1173, -3.596, -0.05], ["Se", 0.75, 0.6173, -3.596, 0.05], ["Se", 0.25, 0.3438, -2.859, -0.07], ["Se", 0.25, 0.8438, -2.859, 0.07], ["Se", 0.25, 0.1393, -0.515, -0.09], ["Se", 0.25, 0.6393, -0.515, 0.09], ["Se", 0.75, 0.3607, 0.515, -0.09], ["Se", 0.75, 0.8607, 0.515, 0.09], ["Se", 0.75, 0.1562, 2.859, -0.07], ["Se", 0.75, 0.6562, 2.859, 0.07], ["Se", 0.25, 0.3827, 3.596, -0.05], ["Se", 0.25, 0.8827, 3.596, 0.05]], "relaxed_in": "r²SCAN+rVV10"}, "bulk_crystal": {"cell": {"a": 6.293, "b": 3.725, "c": 10.079, "beta": 97.06}, "sites": [["Ga", "2e", 0.0032, 0.25, 0.2438], ["Cr", "2e", 0.5358, 0.25, 0.6633], ["Se", "2e", 0.2674, 0.25, 0.4488], ["Se", "2e", 0.6287, 0.25, 0.2134], ["Se", "2e", 0.8361, 0.25, 0.858]], "relaxed_in": "r²SCAN+rVV10", "starting_structure": "a calculated one from the Alexandria database"}}, "ground_state": {"method": "r²SCAN+rVV10", "program": "dft", "energy_above_hull_meV_per_atom": 57, "magnetic_order": "antiferromagnetic"}, "notes_on_the_results": {"notes": ["By an estimate from runs of rigid layers, the crystal would gain 1.5 meV/Å² by sliding its layers to another stacking.", "Where the edges lie is less sure than the gap, since other valleys may come close.", "In HSE06, by the DFT code, at the same positions and without spin–orbit coupling, the layer's gap is 1.54 eV. The crystal's gap in HSE06 is 1.53 eV.", "The cell given is the layer's magnetic one, with 2 times the area of its chemical cell.", "The remaining notes are on the crystal's structure and ground state.", "The crystal lies 57 meV per atom above another structure of this formula, a measured one (COD 1540345) in space group Pnma."]}, "run_times": {"this_property": ["r²SCAN+rVV10 single point, 10 runs (20 atoms, spin-polarised): from 11 s (36 k-points) to 40 s (12 k-points, cell with vacuum) on 16 vCPUs, summing to 2.6 min.", "r²SCAN+rVV10 relaxation in a fixed cell, 3 runs (20 atoms, 12 k-points, spin-polarised, cell with vacuum, 4 steps): 18 to 27 s each on 16 vCPUs (AMD EPYC), summing to 71 s.", "r²SCAN+rVV10 single point with band energies, 2 runs (20 atoms, 12 k-points, spin-polarised, cell with vacuum): 23 s (bands at 10 k-points) and 59 s (bands at 52 k-points) on 16 vCPUs (AMD EPYC).", "HSE06 single point with band energies, 2 runs (20 atoms, 6 k-points, bands at 1 k-point, spin-polarised, cell with vacuum): 42 to 50 s each on 32 vCPUs (AMD EPYC).", "HSE06 single point with band energies, 2 runs (20 atoms, 18 k-points, bands at 3 k-points, spin-polarised): 70 to 77 s each on 16 vCPUs (AMD EPYC).", "PBEsol+U single point, 12 runs (20 atoms, spin-polarised): from 9 s (6 k-points) to 23 s (4 k-points, cell with vacuum) on 4 vCPUs (AMD EPYC), summing to 3.2 min.", "PBEsol+U search for the lowest filling of the orbitals, 2 runs (20 atoms, spin-polarised, light settings): 8 s (6 k-points) and 18 s (4 k-points, cell with vacuum) on 4 vCPUs (AMD EPYC).", "Together these used 3.1 vCPU-hours."]}}